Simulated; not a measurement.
{"formula": "Rb2WS4", "space_group": "Pnma", "property": "lattice thermal conductivity", "of": {"temperature_K": 600}, "method": {"name": "the phonons' Boltzmann equation with three-phonon, four-phonon and isotope scattering, and wave-like tunnelling between branches, on forces from r²SCAN+rVV10", "program": "The DFT code, phono3py 4.13 and FourPhonon 1.3, with our own scripts for the force constants", "known_error": "In our tests near 300 K, some in PBEsol, crystals that were too anharmonic for this method or had imaginary modes came out at 0.3 to 4 times the measured value."}, "notes": ["An element's sites are numbered in the order in which the structure lists them.", "Wavevectors q are in the reciprocal axes of the conventional cell.", "The values leave out spin–orbit coupling.", "The remaining notes are on the crystal's structure and ground state.", "The gap in r²SCAN+rVV10 is typically 20 to 30% too narrow, by our tests."], "caution": "Some of these results are doubtful; see the notes after them.", "structure": {"cell": {"a": 9.624, "b": 6.993, "c": 12.384}, "sites": [["Rb", "4c", 0.0412, 0.25, 0.1664], ["Rb", "4c", 0.3404, 0.25, 0.8908], ["W", "4c", 0.2517, 0.25, 0.5727], ["S", "4c", 0.213, 0.25, 0.3984], ["S", "4c", 0.4764, 0.25, 0.6075], ["S", "8d", 0.1549, 0.503, 0.6438]], "relaxed_in": "r²SCAN+rVV10", "starting_structure": "a measured one from the Crystallography Open Database"}, "values": {"conductivity_W_per_m_K": null}, "ground_state": {"method": "r²SCAN+rVV10", "program": "dft", "energy_above_hull_meV_per_atom": 0, "magnetic_order": "none"}, "notes_on_the_results": {"notes": ["The conductivity isn't settled, since at 600 K the calculated widths of its phonons are on average 19.1% of their frequencies, counting none as over 100%, and we trust this perturbation theory only up to 8%. Without four-phonon scattering, whose calculated rates are unsure once they are so high, the mean width would be 5.6%. The fitted force constants give no imaginary phonon.", "The solution itself came to 0.28 W/(m K), as a mean over directions. That and the figures below may be far off, and count as no values. In our tests, crystals that were too anharmonic mostly came out at 0.4 to 0.9 times their measured conductivities, but CuI at 4 times. The force constants were fitted to the forces in 50 randomly displaced supercells, with Born charges found by perturbation theory with r²SCAN.", "By direction, the solution came to 0.27 W/(m K) along a, 0.32 along b and 0.25 along c.", "The heat capacity is 1.36 MJ/(m³ K). In displacements as large as classical thermal motion's, the cubic forces are 26% of the harmonic ones. The strongest bonds set that figure, which says little of a loosely held atom. Over all the modes, most of which carry little heat, the phonons' widths are on average 19.1% of their frequencies, and would be 5.6% without four-phonon scattering. Four-phonon collisions make 32% of the scattering of those that carry the heat.", "Half of the heat is carried by phonons below 25 cm⁻¹, and nine tenths below 48, in a spectrum that reaches 498 and whose widest gap runs from 198 to 457. Half is carried by free paths of over 3.5 nm, in modes that hold 0.68% of the heat capacity. Half is carried by phonons that are faster than 1.5 km/s, and half by those that live longer than 2.3 ps. These medians follow whichever modes still carry the heat, so more scattering can raise them.", "By frequency, in steps of 10 cm⁻¹ from zero, the shares of the heat are 7, 27, 31, 18, 8, 2, 2, 1 and 1%, with 4% above 90. By branch, counted from the lowest at each wavevector, the first 6 carry 24, 23, 22, 3, 4 and 5%, and the other 78 together 20%.", "These are the 8 modes with the largest shares of the heat on this mesh of 225 wavevectors, each with its number of equivalent wavevectors, its frequency, speed and lifetime, and their joint share: branch 3 at q = (1/5, 1/9, 1/5), ×8, 28 cm⁻¹, 2.4 km/s, 2.4 ps, 3.1%; branch 3 at q = (1/5, 0, 1/5), ×4, 25 cm⁻¹, 2.7 km/s, 3.4 ps, 3.1%; branch 3 at q = (1/5, 1/9, 0), ×4, 25 cm⁻¹, 2.7 km/s, 3.3 ps, 3.0%; branch 3 at q = (0, 0, 1/5), ×2, 16 cm⁻¹, 2.9 km/s, 5.4 ps, 2.7%; branch 1 at q = (1/5, 0, 0), ×2, 11 cm⁻¹, 1.5 km/s, 11 ps, 2.2%; branch 2 at q = (0, 1/9, 0), ×2, 8 cm⁻¹, 1.5 km/s, 16 ps, 2.2%; branch 3 at q = (0, 1/9, 0), ×2, 17 cm⁻¹, 3.0 km/s, 4.1 ps, 2.1%; branch 2 at q = (1/5, 1/9, 1/5), ×8, 18 cm⁻¹, 1.8 km/s, 3.0 ps, 2.1%. The modes nearest Γ also stand for the longer waves that the mesh misses, so their shares, and those of the lowest frequencies, depend on the mesh. The four-phonon rates are sampled at random, so the lifetime and share of a mode that is scattered mostly that way can be far off.", "It would be 40% higher without four-phonon scattering, the same with one isotope of each element, and the same by relaxation times. Tunnelling between modes gives 58% of it, or 0.16 W/(m K), which is left out of the shares of the heat above. Our own correction for the longest sound waves, which phono3py's mesh samples poorly, gives 7% of the conductivity. In grains of 100 nm, whose walls scatter every phonon, it is 0.27 W/(m K), or 96% as much. That includes 0.16 W/(m K) of tunnelling, which was calculated again with the walls' scattering added to the modes' widths. Of the heat in those grains, tunnelling aside, half is carried below 25 cm⁻¹ and nine tenths below 49, and the lowest three branches carry 67%. With tunnelling, the conductivity within such a grain is 0.26 W/(m K) along a, 0.31 along b and 0.24 along c. Tunnelling isn't calculated again for the mean values without four-phonon scattering and with one isotope of each element, but is held at 0.16 W/(m K).", "By the fitted force constants, the lowest optical mode at Γ is 26 cm⁻¹, with 40% of its kinetic energy on Rb (31% on Rb2), 34% on S (24% on S3) and 26% on W; and the lowest mode of the waves that double the cell, at q = (0, 0, 1/2), is 16 cm⁻¹, moving the atoms mostly along b, with 40% of its kinetic energy on W, 31% on Rb (17% on Rb1 and 14% on Rb2) and 29% on S (17% on S3). Under 40 cm⁻¹ the fit can be off by tens of cm⁻¹, and can hide a weak instability. A mode can be low because its atoms are heavy, so these shares needn't show which atom is held most loosely.", "At 600 K its phonons are strongly damped. Heat then also shifts their frequencies, which is left out, and can change the value by a third or more.", "A separate calculation of its harmonic spectrum, by frozen waves, found no imaginary mode at its own wavevectors."]}, "run_times": {"this_property": ["Drawing of randomly displaced supercells: 3 s on 4 vCPUs (AMD EPYC).", "r²SCAN+rVV10 single point, 54 runs: from 12 s (112 atoms, 1 k-point) to 76 s (140 atoms, 2×2×2 k-mesh) on 16 vCPUs (AMD EPYC), summing to 24 min.", "r²SCAN DFPT permittivity and Born charges with their ground state (28 atoms, 24 k-points, further k-points of its own for the field's response): 44 s on 16 vCPUs (AMD EPYC).", "phono3py and FourPhonon, phonon Boltzmann transport with three-phonon scattering and randomly sampled four-phonon processes, after a fit of force constants to given forces (28 atoms, 225 three-phonon q-points): 3.8 min on 16 vCPUs (Intel Xeon).", "Together these used 7.7 vCPU-hours."]}}